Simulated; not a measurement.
{"formula": "Sr2FeOsO6", "space_group": "Fm-3m", "property": "magnetic ordering temperature, exchange couplings and magnons", "method": {"name": "r²SCAN linear response, with a classical Monte Carlo", "program": "The DFT code and UppASD 6.0.2"}, "notes": ["These values belong to the calculated collinear order, which may well not be the real one, and another order would have others.", "The spins are turned slightly, with all the electrons free to relax, and the energy is mapped on E = −Σ J e·e over pairs of unit vectors, so a positive J favours parallel spins.", "The response leaves out the U with which the crystal was relaxed.", "The model leaves out anisotropy, which can hold a collinear order against a small gain.", "The Curie–Weiss temperature is much rougher than an ordering temperature, and can have the wrong sign where couplings compete.", "A coupling's neighbours are the number of such pairs that an atom of its first site has, on average.", "The values leave out spin–orbit coupling.", "The remaining notes are on the crystal's structure and ground state.", "A real form can lie above another if it is made at high pressure or temperature. DFT can also misrank two forms, as r²SCAN puts rutile above anatase, and hcp Co above bcc.", "The magnetic orders were compared without spin–orbit coupling, which is strong on Os, and can change which is lowest.", "r²SCAN+U can choose the wrong magnetic order, or give one to a crystal that really has none."], "caution": "Some of these results are doubtful; see the notes after them.", "values": {"neel_temperature_K": null, "mean_field_temperature_K": null, "curie_weiss_temperature_K": -451, "model_keeps_the_order": false, "magnon_bandwidth_meV": null, "mean_spins_with_what_they_induce_μB": {"Fe": 4.66, "Os": 2.61}, "chief_couplings": [{"pair": "Fe–Os", "distance_Å": 3.94, "neighbours": 6, "spins": "67% opposed", "J_meV": -9.9}, {"pair": "Fe–Fe", "distance_Å": 5.57, "neighbours": 4, "spins": "parallel", "J_meV": 1.2}, {"pair": "Fe–Fe", "distance_Å": 5.57, "neighbours": 8, "spins": "opposed", "J_meV": -0.6}, {"pair": "Fe–Fe", "distance_Å": 7.88, "neighbours": 6, "spins": "parallel", "J_meV": -9.5}, {"pair": "Os–Os", "distance_Å": 5.57, "neighbours": 4, "spins": "parallel", "J_meV": -11.6}, {"pair": "Os–Os", "distance_Å": 5.57, "neighbours": 8, "spins": "opposed", "J_meV": -8.7}, {"pair": "Os–Os", "distance_Å": 7.88, "neighbours": 4, "spins": "parallel", "J_meV": 3.3}, {"pair": "Os–Os", "distance_Å": 7.88, "neighbours": 2, "spins": "parallel", "J_meV": 1.5}]}, "structure": {"cell": {"a": 7.88}, "sites": [["Sr", "8c", 0.25, 0.25, 0.25], ["Fe", "4a", 0, 0, 0], ["Os", "4b", 0.5, 0.5, 0.5], ["O", "24e", 0.2531, 0, 0]], "relaxed_in": "r²SCAN+U (U = 2.5 eV on Fe)", "starting_structure": "a calculated one from the Materials Project"}, "ground_state": {"method": "r²SCAN+U", "program": "dft", "energy_above_hull_meV_per_atom": 8, "magnetic_order": "antiferromagnetic"}, "notes_on_the_results": {"notes": ["In this calculation it is an insulator. The moment on O (0.23 μB) counts as induced, and not as a spin. Induced moments are by Hirshfeld's partitioning.", "All of one atom's couplings add up to: Fe −21.1, Os +64.6 meV. In such a sum each counts as positive where it favours this order. The model fades them out between 7 and 14 Å, and each sum is of the faded ones, though the chief couplings are given whole. Pairs that the crystal's symmetry relates have different couplings in this order, which no Heisenberg model on a rigid lattice would give. One cause may be that the order strains the cell, so that the pairs' lengths differ from those listed by up to 0.06 Å. The couplings are therefore averaged, and then add up to: Fe −36.6, Os +74.2 meV. In the model, parallel spins lie 78 meV per spin above this order, with the structure held.", "Cooled in UppASD, the model ends in a spiral or canted state, 19 meV per spin below this order. That gain is 66.9% of the cooled state's energy. In that state the Fe–Os pairs at 3.94 Å that are opposed in this order have a mean cosine of −0.17, and the Fe–Fe pairs at 7.88 Å that are parallel in this order have a mean cosine of −0.94. That is for the averaged couplings. With those that were calculated, a small turn lowers this order's energy markedly, so a canted state or another order may lie lower.", "In a classical Monte Carlo (UppASD) the cooled state orders at 124 K, against 228 K in mean field. Since that state isn't the collinear order that was calculated, neither of its temperatures is given as a value. Couplings from small turns may not hold so far from the calculated order, so they suggest only that turning some spins would lower it.", "The response is on a k-mesh of 108 points, with a smearing of 0.05 eV.", "With the same couplings, quantum spins that all had one S would have mean-field and Curie–Weiss temperatures (S + 1)/S times as large as these classical ones. But the model's moments differ in size, and if the real spins do too, no such factor holds.", "For Cr, Mn, Fe and Ni, r²SCAN's couplings are usually too strong (judging by Alaei et al., arXiv:2504.15764). Classical spins order too low, which partly hides that in the temperature.", "The remaining notes are on the crystal's structure and ground state.", "The crystal lies 8 meV per atom above another structure of this formula, one from our own calculations in space group I4/m.", "In its magnetic order, a distortion strains the crystal by up to 0.8%, which is averaged out in the structure that is given.", "The crystal has moments on Os, which has no U, and in our tests on such compounds the gap in r²SCAN+U was typically a third of HSE06's."]}, "run_times": {"this_property": ["r²SCAN single point (20 atoms, 64 k-points, spin-polarised, light settings): 11 s on 4 vCPUs (AMD EPYC).", "r²SCAN single point with exchange couplings (20 atoms, 108 k-points, spin-polarised): 2.3 min on 16 vCPUs (Intel Xeon).", "UppASD, classical Heisenberg Monte Carlo temperature scan with the model's ground state (4 spins and 356 couplings per cell, supercells of some thousands of spins): 3.4 min on 2 vCPUs (AMD EPYC).", "Together these used 44 vCPU-minutes."]}}